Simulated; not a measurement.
{"material": "R-3c LaAlO₃(01-12), distorted by relaxation, on Fm-3m ZrN(100)", "what": "A dielectric film's permittivity, and the inverse capacitance of its ideal interface, calculated in r²SCAN+rVV10", "check_against_measurements": "The interface capacitance from this method failed its check against measurements, so it is only an ideal, abrupt interface's and shouldn't be taken for a real device's. On six measured capacitors it did worse than guessing, being about 60 m²/F too low for two of amorphous Al₂O₃, for which sapphire stood in, and from 7 too low to 9 too high for the others. The permittivities were far better than guessing, but also missed the bars that were set beforehand: the static one through a few crystals with soft modes, and the electronic one narrowly.", "cell": {"method": "Both lattices are from r²SCAN+rVV10 in VASP, and the electrode is strained to fit the film. This is the pair's smallest fit, whose faces needn't be those that would grow. The learned potential PET-MAD, with D3's dispersion, relaxed 32 placings and chose the endings and how the two lie. r²SCAN+rVV10 in our DFT code then relaxed the stack to 0.01 eV/Å, within any symmetry that it nearly had, and with the electrode's last 3 Å held where that potential left it. The DFT runs have no spin. It wasn't searched for unstable modes, and nothing tests whether the two would react.", "film": {"bulk_lattice_lengths_A": [5.35, 5.35, 13.066], "atoms": 120, "thickness_between_outer_atoms_A": 22.9, "plane_at_the_interface_before_relaxing": "2 La and 2 O"}, "electrode": {"bulk_lattice_lengths_A": [4.58, 4.58, 4.58], "atoms": 50, "thickness_between_outer_atoms_A": 9.3, "plane_at_the_interface_before_relaxing": "5 Zr and 5 N", "strain_in_the_plane": "+4.5% and +4.3%"}, "shortest_distance_across": "2.07 Å, from the electrode's Zr to the film's O"}, "warnings": ["Some of these results are doubtful; see the notes after them."], "with_frozen_ions": {"method": "r²SCAN+rVV10, with electrons and then holes drawn in by a charged sheet over the film. The ions are frozen.", "program": "our DFT code", "no_value": "The gate changed the filling of the film's own levels by more than our limit, which is 2% of the added carriers, with both electrons and holes. That says nothing of a real stack's leakage, since this functional's gaps are too narrow and the levels may belong to the film's cut faces."}, "bulk_crystal": {"method": "The dielectric response of the film's bulk crystal in r²SCAN+rVV10, along the film's normal, at 0 K and in a fixed cell", "program": "our DFT code", "known_error": "Against measurements, the electronic value was 5% too high on average (41 crystals). The static one was a median of 5% off (43), but up to 60% too high where a mode is soft, and over three times too high in rutile.", "pressure_at_this_lattice_GPa": 0.5, "static_permittivity": 25.7, "electronic_permittivity": 4.44}, "structure": {"about": "As relaxed above. The first 120 atoms are the film's.", "cell_in_the_plane_A": [[5.339, 5.35], [-5.339, 5.35]], "symbols": "La O O O Al Al O O La La O O O O Al Al O O La La O O O O Al Al O O La La O O O O Al Al O O La La O O O O Al Al O O La La O O O O Al Al O O La O La O O O Al Al O O La La O O O O Al Al O O La La O O O O Al Al O O La La O O O O Al Al O O La La O O O O Al Al O O La La O O O O Al Al O O La O Zr N Zr N Zr N Zr N Zr N Zr N Zr N Zr N Zr N Zr N Zr N Zr N Zr N Zr N Zr N Zr N Zr N Zr N Zr N Zr N Zr N Zr N Zr N Zr N Zr N", "positions_A": "-2.74 5.19 39.83; 2.60 3.06 40.11; -1.41 6.60 38.35; -4.06 6.61 38.35; -2.74 7.99 38.33; -0.07 5.41 37.99; 1.26 4.10 38.06; 3.95 4.09 38.06; -0.07 8.08 36.38; -2.74 5.38 36.25; -0.07 5.58 36.23; -2.74 7.86 36.36; 1.25 4.02 34.55; 3.93 4.04 34.54; -0.07 5.38 34.38; 2.60 2.70 34.42; -1.40 6.72 34.26; -4.05 6.70 34.26; -2.74 5.38 32.50; -0.07 8.05 32.53; 2.60 2.89 32.51; -0.07 10.54 32.51; -1.42 6.70 30.75; 1.25 1.39 30.75; 2.60 2.71 30.62; -0.07 5.38 30.62; 1.29 4.06 30.49; -1.38 9.37 30.49; -0.07 8.06 28.73; -2.73 5.37 28.72; -0.07 5.55 28.73; -2.74 7.87 28.73; 1.24 4.01 26.96; 3.91 4.07 26.97; -0.06 5.38 26.84; 2.61 2.70 26.84; -1.37 6.75 26.72; -4.04 6.69 26.70; -2.73 5.38 24.93; -0.06 8.05 24.96; 2.62 2.88 24.95; -0.09 10.55 24.95; -1.41 6.70 23.18; 1.23 1.40 23.22; 2.60 2.70 23.08; -0.06 5.38 23.05; 1.31 4.08 22.94; -1.38 9.38 22.91; -0.05 8.05 21.22; -2.74 5.34 21.05; -0.10 5.47 21.14; -2.80 7.83 21.22; 1.26 3.97 19.38; -1.41 9.32 19.49; 5.21 5.37 19.11; -2.73 8.01 19.45; -1.39 6.76 19.21; 1.26 1.44 19.01; -0.03 2.88 17.67; 0.26 5.42 17.31; 2.60 5.19 39.83; -2.74 3.06 40.11; 3.92 6.60 38.35; 1.28 6.61 38.35; 2.60 7.99 38.33; 5.27 5.41 37.99; -4.08 4.10 38.06; -1.39 4.09 38.06; -0.07 2.73 36.38; 2.60 5.38 36.25; -0.07 0.24 36.23; 2.60 7.87 36.36; 1.25 9.37 34.55; -1.41 4.04 34.54; 5.27 5.38 34.38; 2.60 8.05 34.42; -1.40 1.37 34.26; 1.29 6.70 34.27; 2.60 5.38 32.50; -0.07 2.70 32.53; -2.74 2.89 32.51; -0.06 5.20 32.51; 3.92 6.70 30.75; 1.25 6.74 30.74; 2.60 8.06 30.62; 5.27 5.38 30.62; -4.05 4.06 30.49; -1.38 4.02 30.50; -0.06 2.71 28.74; 2.61 5.38 28.73; -0.06 0.21 28.73; 2.61 7.89 28.73; 1.24 9.37 26.96; -1.42 4.07 26.94; 5.27 5.38 26.84; 2.61 8.05 26.84; -1.37 1.40 26.72; 1.30 6.69 26.74; 2.61 5.39 24.93; -0.06 2.71 24.97; -2.75 2.85 24.95; -0.03 5.24 24.95; 3.92 6.69 23.15; 1.25 6.75 23.12; -2.73 2.72 23.08; 5.28 5.38 23.05; -4.04 4.08 22.95; -1.37 4.03 23.01; -0.06 2.70 21.23; 2.62 5.39 21.10; -0.02 0.20 21.10; 2.67 8.00 21.21; 1.27 9.35 19.30; -1.37 4.02 19.25; -0.01 5.43 19.22; -2.72 2.70 19.42; -1.37 1.47 19.16; 1.29 6.79 19.35; -0.05 8.01 17.64; 4.88 4.99 17.26; -2.26 6.81 6.16; -1.19 4.67 6.00; -1.20 4.67 8.31; -3.33 3.60 8.28; -2.23 6.84 10.56; -1.21 4.67 10.54; -1.13 4.74 12.75; -2.27 6.83 12.82; -2.38 6.83 14.94; -1.24 4.61 15.01; 0.94 5.74 6.16; 2.01 3.60 6.00; 2.01 3.60 8.31; -0.12 2.53 8.28; 0.95 5.72 10.55; 2.02 3.59 10.58; 2.11 3.69 12.82; 0.92 5.75 12.88; 0.77 5.52 15.26; 1.90 3.55 15.17; -3.33 3.60 6.16; 3.08 6.81 6.00; 3.08 6.81 8.31; 0.94 5.74 8.28; -3.35 3.57 10.56; 3.08 6.82 10.57; 2.97 6.74 12.81; -3.31 3.59 12.81; -3.19 3.58 14.93; 3.20 6.86 15.12; -0.13 2.53 6.16; -4.39 5.74 6.00; -4.40 5.74 8.31; 4.15 4.67 8.28; -0.12 2.54 10.51; -4.39 5.75 10.54; -4.44 5.67 12.74; -0.12 2.53 12.69; -0.12 2.53 14.72; -4.33 5.81 14.96; 4.15 4.67 6.16; -0.12 7.88 6.00; -0.13 7.88 8.31; -2.26 6.81 8.28; 4.13 4.69 10.54; -0.13 7.89 10.58; -0.12 7.88 12.89; 4.18 4.68 12.88; 4.31 4.95 15.26; -0.11 7.87 15.14"}, "notes_on_the_results": {"warnings": ["In the film's middle, bonds have changed by 0.04 Å rms and the spacing by +0.1%. So it is no longer quite the named crystal."]}, "run_times": ["structure search with the learned potential PET-MAD and D3 (170 atoms): 438 s on 16 vCPUs (AMD EPYC).", "r²SCAN+rVV10 relaxation of the stack in our DFT code (170 atoms): 1,008 s on 32 vCPUs (AMD EPYC).", "r²SCAN+rVV10 gating of the stack with frozen ions in our DFT code, 2 runs (170 atoms): 699 to 704 s each on 32 vCPUs (AMD EPYC).", "r²SCAN+rVV10 dielectric response of the bulk crystal in our DFT code (10 atoms): 48 s on 16 vCPUs (AMD EPYC)."]}